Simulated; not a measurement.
{"formula": "Lu(OH)2Cl", "space_group": "P2_1/m", "property": "relaxed structure and formation energy", "method": {"name": "r²SCAN+rVV10", "program": "dft", "known_error": "On layered crystals in our tests, it missed measured formation enthalpies by 0.08 eV per atom and volumes by 1.9% on average. Its competing phases and elements may have used one too. Put on one zero, their energies agreed within 0.13 meV per atom in nine of ten, but about one magnetic run in fifty ended in another state."}, "notes": ["A learned potential took the relaxation's first steps, and DFT finished it. No distortion of lower symmetry was looked for, except any that an order of spins or orbitals brings, so the crystal may be unstable against one.", "The hull is built from a list of measured and predicted phases of these elements, in the same method. Most of those were relaxed by a learned potential and then loosely by DFT, which in a few left the potential's cell as it was.", "The formation energy leaves out zero-point energy, which matters with so much hydrogen.", "A label such as O1 counts that element's sites, in the structure's order.", "The gap in r²SCAN+rVV10 is typically 20 to 30% too narrow, by our tests."], "values": {"formation_energy_eV_per_atom": -2.319, "energy_above_hull_meV_per_atom": 0, "cohesive_energy_eV_per_atom": 5.03, "band_gap_eV": 5.32, "gap_is_direct": true, "least_direct_gap_eV": 5.32, "density_g_per_cm3": 6.02, "volume_Å3_per_atom": 11.24, "magnetic_order": "none", "dimensions_of_bonding": 2, "is_polar": false, "nearest_neighbours_Å": {"O–H": 0.97, "Lu–O": 2.28, "H–Cl": 2.45}, "neighbours": {"Lu": "6 O (3 at 2.28, 1 at 2.34 and 2 at 2.35 Å) and 2 Cl at 2.78 Å [1 more Cl at 3.71 Å]", "O1": "1 H at 0.97 Å and 3 Lu (1 at 2.28 and 2 at 2.35 Å)", "O2": "1 H at 0.97 Å and 3 Lu (2 at 2.28 and 1 at 2.34 Å)", "H1": "1 O at 0.97 Å, facing 2 Cl at 2.47 Å (O–H···Cl 135°)", "H2": "1 O at 0.97 Å, facing 1 Cl at 2.45 Å (O–H···Cl 174°)", "Cl": "3 H (1 at 2.45 and 2 at 2.47 Å) (bonded to other atoms) and 2 Lu at 2.78 Å (Lu–Cl–Lu 78°)"}, "shortest_distances_of_other_pairs_Å": {"Lu–Lu": 3.49}, "lowest_mixture_of_other_formulas": [{"formula": "LuCl3·6H2O", "space_group": "P2/c", "share_of_atoms": 0.524, "formation_energy_eV_per_atom": -1.408, "structure_is_by_analogy": true}, {"formula": "LuOCl", "space_group": "R-3m", "share_of_atoms": 0.286, "formation_energy_eV_per_atom": -3.455, "structure_is_by_analogy": true}, {"formula": "LuO(OH)", "space_group": "P2_1", "share_of_atoms": 0.191, "formation_energy_eV_per_atom": -2.893, "structure_is_from": "the Materials Project"}], "energy_above_that_mixture_meV_per_atom": -44}, "measured": ["Measured at 140 K: a = 6.184 Å, b = 3.513 Å, c = 6.551 Å and β = 104.92° (Zehnder et al., Inorganic Chemistry, 2010; COD 4315699). The relaxed volume is 1.9% smaller. In the measured cell, the relaxed fractional coordinates put every atom within 0.10 Å of its measured place.", "Measured: volume 11.46 Å³/atom (140 K, diffraction)."], "structure": {"cell": {"a": 6.13, "b": 3.493, "c": 6.518, "beta": 104.91}, "sites": [["Lu", "2e", 0.2203, 0.25, 0.3927], ["O", "2e", 0.0437, 0.25, 0.6603], ["O", "2e", 0.6053, 0.25, 0.4069], ["H", "2e", 0.133, 0.25, 0.8064], ["H", "2e", 0.6269, 0.25, 0.2648], ["Cl", "2e", 0.7267, 0.25, 0.9238]], "relaxed_in": "r²SCAN+rVV10", "before_relaxation": {"source": "a measured one from the Crystallography Open Database", "space_group": "P2_1/m", "cell": {"a": 6.184, "b": 3.513, "c": 6.551, "beta": 104.92}, "sites": [["Lu", "2e", 0.2207, 0.25, 0.3936], ["O", "2e", 0.0412, 0.25, 0.6582], ["O", "2e", 0.6052, 0.25, 0.406], ["H", "2e", 0.1442, 0.25, 0.7996], ["H", "2e", 0.631, 0.25, 0.2645], ["Cl", "2e", 0.7271, 0.25, 0.9222]]}}, "notes_on_the_results": {"notes": ["Through its 6 O and 2 Cl, Lu shares faces with 2 Lu, and edges with 4 Lu.", "The strongest bonds, judged by their lengths, form layers, and the shortest contact between those is H–Cl at 2.45 Å. Between atoms other than H it is O–Cl at 3.23 Å.", "The formation energy is relative to hcp Lu (ferromagnetic in r²SCAN+rVV10, unlike the real metal; the moments lower that metal by about 25 meV per Lu atom), O₂ molecules, H₂ molecules and Cl₂ molecules.", "Another structure of this formula, a measured one (COD 4315702) in space group Pnma, lies 1 meV per atom below the crystal, which counts as a tie, and has nearly the same volume.", "The relaxed crystal is itself among the listed phases, one from the Materials Project, and the Materials Project or the COD lists a sample in its space group.", "No moments survive from a start with parallel spins.", "The band gap is direct, at Γ."]}, "run_times": {"relaxation_and_ground_state": ["r²SCAN+rVV10 single point (12 atoms, 72 k-points, spin-polarised): 7 s on 4 vCPUs (AMD EPYC).", "r²SCAN+rVV10 relaxation, 2 runs (12 atoms): 7 s (294 k-points, 2 steps) and 8 s (72 k-points, 8 steps) on 16 vCPUs (AMD EPYC).", "r²SCAN+rVV10 single point with band energies (12 atoms, 72 k-points, bands at 137 k-points): 6 s on 16 vCPUs (AMD EPYC).", "r²SCAN+rVV10 single point with band energies (12 atoms, 72 k-points, bands at 5 k-points): 6 s on 4 vCPUs (AMD EPYC).", "Together these used 6.5 vCPU-minutes."]}}